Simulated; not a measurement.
{"formula": "InN", "space_group": "P6_3mc", "property": "a dopant's or impurity's charge states, levels and formation energy", "of": {"defect": "Se on N's site"}, "series": ["Guests on N's site in InN (P6_3mc)", "Se on N's site in different crystals"], "results": {"r²SCAN": {"method": {"name": "r²SCAN supercell at one k-point, searched from several starting structures in PBEsol, corrected for its size, and set against HSE06's band edges, with the energies of the states that are stable or nearly so from a larger supercell of 140 atoms at four k-points", "program": "VASP 6.6.1 for the supercells and the alignment of the band edges, and our DFT code for the host's permittivities, gap in HSE06 and competing phases, with our own scripts for the search, the relaxations and the size correction", "known_error": "As it's run here, 16 levels of single donors were 0.12 eV from measured ones on average, or 39% of their mean depth. It gave no value for 4 more, which may be the harder ones. For impurities of all sorts it missed our pass mark in Ge, since it lacked over a fifth of the levels and it often mistook the change from one guest to another: 29 levels were 24% of the gap off on average, and mostly too high. The tests of the method as it's run here weren't blind: the calculation, and our rules for which values count, were refined after results on those cases had been seen, though nothing was fitted to them. With earlier builds and no larger supercell, a blind test missed our pass mark on 20 donors, whose depths were 0.15 eV from measured ones on average (75% of the mean depth). Formation energies were checked only for 8 interstitial 3d metals in Si, and were 0.43 eV (16%) from measured ones on average, and mostly too low.", "formation_energies": "They are VASP's, all lowered by 0.18 eV, which is our DFT code's difference from it on single points at a charge of +1, each with its own elements. That is because VASP's PAW files here are lighter."}, "values": {"host_band_gap_in_HSE06_eV": 0.68, "stable_charges": [1, 0], "further_charges_may_be_stable": true, "transition_levels": [{"charges": "+1/0", "rests_on": "a hydrogen-like model with r²SCAN's band mass", "above_valence_band_eV": 0.67, "below_conduction_band_eV": 0.01, "kind": "shallow donor"}], "formation_energy_with_fermi_level_at_valence_band_top_eV": {"+1": -0.38, "0": 0.29}, "formation_energy_with_fermi_level_in_mid_gap_eV": -0.04, "growth_for_these_energies": {"chemical_potentials_from_elements_at_0_K_eV": {"Se": -1.36, "N": -0.2}, "in_equilibrium_with": ["elemental In", "solid InSe from the Materials Project"]}}, "bader_charges": {"method": "Bader's partition of r²SCAN's density in our DFT code, on VASP's structures and spins, in units of e. They are usually much smaller than formal charges.", "by_the_cell's_charge": {"+1": {"guest": -0.93, "atom_that_it_replaces": -1.56, "nearest_neighbours": [{"element": "In", "count": 4, "mean_charge": 1.48, "in_the_perfect_crystal": 1.56}]}}}, "second_code": {"method": "Our DFT code repeated the stable states in r²SCAN as single points on VASP's structures and spins, with its own PAW files and its own energies of the elements. It then searched each for a lower electronic state, with the spin free and the atoms held. The structures, the band edges, any change in a larger supercell and any hydrogen-like estimate are taken from the first calculation, so those aren't checked.", "formation_energy_from_the_elements_in_mid_gap": {"dft_eV": -1.21, "difference_as_percent": -17.3}, "search_by_charge": {"+1": "It found no state more than 0.05 eV lower."}}}, "HSE06": {"method": {"name": "HSE06 supercell at one k-point, with the atoms relaxed from where r²SCAN left them after a search in PBEsol, and corrected for its size, with r²SCAN's changes of energy in a larger supercell of 140 atoms at four k-points", "program": "Our DFT code, after the semilocal runs in VASP 6.6.1, with our own scripts for the search, the relaxations and the size correction", "known_error": "As it's run here, 19 levels of single donors were 0.10 eV from measured ones on average, or 32% of their mean depth. It gave no value for 1 more, which may be the harder ones. For impurities of all sorts it missed our pass mark in Ge, since it lacked over a fifth of the levels and it often mistook the change from one guest to another: 30 levels were 24% of the gap off on average, and mostly too high. The tests of the method as it's run here weren't blind: the calculation, and our rules for which values count, were refined after results on those cases had been seen, though nothing was fitted to them. With an earlier build of VASP, no larger supercell and the atoms held, a blind test missed our pass mark on 20 donors, whose depths were 0.13 eV from measured ones on average (59% of the mean depth)."}, "values": {"host_band_gap_eV": 0.68, "stable_charges": [1, 0], "further_charges_may_be_stable": true, "transition_levels": [{"charges": "+1/0", "rests_on": "a hydrogen-like model with r²SCAN's band mass", "above_valence_band_eV": 0.68, "below_conduction_band_eV": 0.0, "kind": "shallow donor"}]}}, "DD-RSH-CAM": {"method": {"name": "DD-RSH-CAM supercell at one k-point, with the atoms relaxed from where r²SCAN left them after a search in PBEsol, and corrected for its size, with r²SCAN's changes of energy in a larger supercell of 140 atoms at four k-points", "program": "Our DFT code, after the semilocal runs in VASP 6.6.1, with our own scripts for the search, the relaxations and the size correction", "known_error": "As it's run here, 20 levels of single donors were 0.15 eV from measured ones on average, or 50% of their mean depth, and mostly too deep. For impurities of all sorts it missed our pass mark in Ge, since it lacked over a fifth of the levels and it often mistook the change from one guest to another: 30 levels were 23% of the gap off on average, and mostly too high. The tests of the method as it's run here weren't blind: the calculation, and our rules for which values count, were refined after results on those cases had been seen, though nothing was fitted to them. With an earlier build of VASP, no larger supercell and the atoms held, a blind test missed our pass mark on 17 donors, whose depths were 0.19 eV from measured ones on average (79% of the mean depth)."}, "values": {"host_band_gap_eV": 0.68, "stable_charges": [1, 0], "further_charges_may_be_stable": true, "transition_levels": [{"charges": "+1/0", "rests_on": "a hydrogen-like model with r²SCAN's band mass", "above_valence_band_eV": 0.68, "below_conduction_band_eV": 0.0, "kind": "shallow donor"}]}}}, "formation_energy_from_the_elements_in_mid_gap": {"about": "The guest comes from its element at 0 K, and any atom that it replaces returns to its own, so no compound limits their chemical potentials. The Fermi level is in the middle of HSE06's gap, and each method has its own lowest charge there. The elements have r²SCAN's structures and magnetic orders in each method, but for weak moments and moves worth under 0.05 eV, and any change that r²SCAN found in a larger supercell is added in each. Unless it's noted otherwise, the r²SCAN and rev-vdW-DF2 values are VASP's, shifted by our DFT code's difference from it on single points in r²SCAN. The HSE06 value comes from the same code and supercells as its levels, with no dispersion forces. The rev-vdW-DF2 value comes from single points in VASP on r²SCAN's structures and spins, at each charge within 0.5 eV of the lowest in r²SCAN. HSE06's and rev-vdW-DF2's formation energies haven't been checked against measurements.", "r²SCAN": {"program": "VASP, shifted towards our DFT code", "charge": 1, "energy_eV": -1.21}, "HSE06": {"program": "our DFT code", "charge": 1, "energy_eV": -1.47, "by_charge_with_fermi_level_at_valence_band_top_eV": {"+1": -1.81}}, "rev-vdW-DF2": {"program": "VASP, shifted towards our DFT code", "charge": 1, "energy_eV": -0.89}, "agreement": {"on_the_sign": "they agree", "spread_eV": 0.58, "spread_as_percent_of_the_mean_size": 49}}, "explaining_quantities": {"about": "These are for the first supercell, and the charges that came out stable, except those whose energy is only an estimate. Each functional relaxes from the last one's structure, and stops once it's predicted to gain under 8 meV more (16 in r²SCAN, after its first step), so distances may be a few hundredths of an Å off its own minimum, or still the last one's. One k-point can split bonds that should be equal, by as much as 6% for a soft centre in a narrow gap, and so a splitting of that size doesn't show a real distortion. A guest's move off its site may be false too. Orbitals are Kohn–Sham ones at the supercell's one k-point, which misses the band edges, and count from that functional's own valence-band top with no correction for the cell's charge, so they aren't transition levels. The nearest atoms needn't all be bonded.", "host_band_edges_on_r²SCAN's_structure_with_the_mean_potentials_aligned": {"r²SCAN": {"valence_band_top_eV": 0.0, "conduction_band_bottom_eV": 0.08}, "HSE06": {"valence_band_top_eV": -0.49, "conduction_band_bottom_eV": 0.19}}, "host_static_permittivity_in_HSE06_principal_values": [12.0, 12.0, 13.5], "r²SCAN": {"moments_and_shares": "within VASP's atomic spheres", "nearest_atoms_of_the_replaced_atom_Å": {"In": [2.16, 2.16, 2.16, 2.17]}, "by_charge": {"+1": {"nearest_atoms_Å": {"In": [2.53, 2.54, 2.54, 2.58]}, "guest_off_its_site_Å": 0.07, "largest_move_of_a_host_atom_Å": 0.48, "the_cell's_moment_μB": 0, "highest_filled_orbital": {"eV": -0.17, "percent_on_the_guest": 1}, "lowest_empty_orbital": {"eV": 1.34, "percent_on_the_guest": 1}}}}, "HSE06": {"moments_and_shares": "Hirshfeld's and Voronoi's, in our DFT code", "nearest_atoms_of_the_replaced_atom_Å": {"In": [2.16, 2.16, 2.16, 2.17]}, "by_charge": {"+1": {"no_atom_moved_in_this_functional": true, "nearest_atoms_Å": {"In": [2.53, 2.54, 2.54, 2.58]}, "guest_off_its_site_Å": 0.07, "largest_move_of_a_host_atom_Å": 0.48, "the_cell's_moment_μB": 0, "highest_filled_orbital": {"eV": -0.22, "percent_on_the_guest": 2}, "lowest_empty_orbital": {"eV": 1.96, "percent_on_the_guest": 1}}}}, "DD-RSH-CAM": {"moments_and_shares": "Hirshfeld's and Voronoi's, in our DFT code", "nearest_atoms_of_the_replaced_atom_Å": {"In": [2.16, 2.16, 2.16, 2.17]}, "by_charge": {"+1": {"nearest_atoms_Å": {"In": [2.55, 2.55, 2.55, 2.58]}, "guest_off_its_site_Å": 0.09, "largest_move_of_a_host_atom_Å": 0.5, "the_cell's_moment_μB": 0, "highest_filled_orbital": {"eV": -0.24, "percent_on_the_guest": 2}, "lowest_empty_orbital": {"eV": 2.13, "percent_on_the_guest": 1}}}}}, "structure": {"host": {"relaxed_in": "r²SCAN", "relaxed_by": "our DFT code", "cell": {"a": 3.547, "c": 5.722}, "sites": [["In", "2b", "1/3", "2/3", 0], ["N", "2b", "1/3", "2/3", 0.3794]], "starting_structure": "a measured one from the Crystallography Open Database"}, "defect_in_r²SCAN": {"supercell_vectors_Å": [[10.642, 0.0, 0.0], [5.321, 9.217, 0.0], [0.0, 0.0, 11.444]], "the_16_nearest_atoms_from_the_guest_by_charge_Å": {"+1": [["In", 2.05, -1.19, 0.9], ["In", 0.0, 2.37, 0.9], ["In", -2.05, -1.19, 0.9], ["In", 0.01, 0.01, -2.58], ["N", -1.81, -1.04, -2.89], ["N", 1.83, -1.05, -2.9], ["N", 3.58, 0.01, 0.05], ["N", 1.8, 3.1, 0.05], ["N", 0.01, 2.11, -2.9], ["N", -1.8, 3.1, 0.05], ["N", 1.78, -3.11, 0.05], ["N", -3.58, 0.01, 0.05], ["N", -1.79, -3.11, 0.05], ["In", 0.01, 0.01, 3.61], ["N", -1.8, -1.04, 3.01], ["N", 1.81, -1.04, 3.02]]}}}, "notes": {"on all the methods": ["Charges from +1 to −1 were calculated, in a supercell of 72 atoms whose images lie 10.6 Å apart. There, at one mean-value k-point, away from Γ, VASP relaxed 15 defect structures with PBEsol, and then, with r²SCAN, the best at each charge that the defect held. A relaxation stops, often at its first step in the second functional, once it is predicted to gain under 4 meV more in the first or 8 meV in the second (16 after its first step), and that gain is counted. One that runs out of steps may have up to 50 meV left. The size correction (after Kumagai and Oba) uses a static permittivity of 12.0 to 13.5 by axis, from our DFT code's perturbation theory with HSE06. That permittivity may not be converged. Of the structures in PBEsol, 4 began from random distortions, at a charge of +1. Where PBEsol left other forms near the best there, the lowest few were relaxed in r²SCAN too. That stage found no clearly lower state that is counted.", "At a charge of −1 the extra electrons spread widely from each of the search's usual starting structures that settled in PBEsol, whose conduction band lies too low. So four distorted starting structures were relaxed again at a k-point where that band lies 1.12 eV higher. None gave a settled structure with those electrons localised in the gap. A DX centre isn't ruled out.", "With so narrow a gap in r²SCAN the bands are far from parabolic, so the band mass is rough, and so is a shallow level's depth.", "Only the nearest neighbours are listed, so longer bonds may be left out.", "Every value leaves out spin–orbit coupling.", "The host was relaxed with its symmetry kept. On a coarser k-mesh that both codes took, VASP's gap with the supercell's PAW files differs from our DFT code's in HSE06 by −0.010 eV (−1.4%), and in DD-RSH-CAM by +0.002 eV (+0.3%).", "DD-RSH-CAM's share of exact exchange comes from the electronic permittivity in HSE06, since r²SCAN nearly closes the gap, and wasn't made self-consistent. Fitted to the screening in the random-phase approximation on r²SCAN's bands, its inverse range is 1.35 Å⁻¹.", "The search can still miss a lower structure. In 91 settled defects of a random sample, twelve further random starting structures at each charge that they held lowered the least energy at some Fermi level by over 0.1 eV in 11, in r²SCAN's first supercell. The median of those falls was 0.4 eV (17% of the gap), and the largest 1.9 eV. Counting unstable charges too, 27 of 424 states fell by over 0.1 eV. This record's values include no such further random structures.", "To scale any error here, 0.1 eV is 15% of this crystal's gap in HSE06. The tests and other runs of ours that the methods' notes cite mostly used earlier builds of the programs."], "on r²SCAN": ["Aligned by the mean electrostatic potential, HSE06's valence-band top lies 0.49 eV below r²SCAN's, and its conduction-band bottom 0.11 eV above r²SCAN's, whose gap is 0.08 eV with the supercell's settings. Unless it is said below, a deep level stays put while those edges move, so its depth changes by that edge's shift.", "With r²SCAN, VASP also relaxed the states that are stable or nearly so in a larger supercell, of 140 atoms whose images lie 13.6 Å apart, and corrected them likewise. That changed their energies by −0.20 eV at +1. In that cell they and the perfect crystal were last relaxed with four k-points in place of one, which by itself changed their energies by up to 0.01 eV. The results include those changes, while the structures are the first cell's. Any other charge takes the change of the nearest one that was repeated. Counting from the valence-band top, the first cell alone gave (+1/0) shallow, under 0.01 eV from the conduction-band bottom by a hydrogen-like model. A still larger cell might move the formation energy by up to as much again, either way.", "The level (+1/0) is shallow: no deeper state of its electron was found by a search that began in PBEsol, and a hydrogen-like model with a calculated band mass of 0.062 free-electron masses binds it by under 0.01 eV.", "At a charge of +1, it has 4 In at 2.53 to 2.58 Å, where N had 4 In at 2.16 Å.", "With the Fermi level less than 0.38 eV above the valence-band top its energy is below zero, so it would form until it had pushed the Fermi level back.", "The supercell's shape and volume were held, and the strain around this Se reaches its images, so the formation energies may be too high or too low.", "The chemical potentials rest on energies at 0 K in r²SCAN, by our DFT code, of the elements, the host and any competing phases, each relaxed within its symmetry and searched for lower magnetic states in small cells. Those phases were picked from lists of known and predicted crystals by earlier calculations and learned potentials' estimates, so one may have been missed. Unmeasured cells that seem to be only the host with a little of the guest weren't counted."], "on HSE06": ["Our DFT code then relaxed the perfect cell and two of the defect's structures in HSE06, on the same lattice. The perfect cell's atoms hardly moved. The valence-band top and the gap of 0.68 eV are HSE06's by our DFT code for the crystal's own cell, whose atoms were relaxed likewise, but on a k-mesh and with its symmetry kept. That hardly changed the gap.", "At each structure's end our DFT code searched for a lower electronic state, with the net spin free. The atoms were held in that search, so it can miss a state that is lower only once they have moved. For the states that count it found none more than 0.03 eV lower.", "With r²SCAN, VASP also relaxed the states that are stable or nearly so in a larger supercell, of 140 atoms whose images lie 13.6 Å apart, and corrected them likewise. That changed their energies by −0.20 eV at +1. In that cell they and the perfect crystal were last relaxed with four k-points in place of one, which by itself changed their energies by up to 0.01 eV. HSE06 wasn't run in that cell, and its energies at those charges are given the same changes. Any other charge takes the change of the nearest one that was repeated.", "As the Fermi level rises through the gap, the defect's charge goes from +1 to 0. (+1/0) is shallow: no deeper state of its electron was found, and a hydrogen-like model with a calculated band mass of 0.062 free-electron masses binds it by under 0.01 eV. No negative state was found to be stable in the gap.", "Counting from the valence-band top, the study from r²SCAN's energies, in the same gap, has (+1/0) shallow, under 0.01 eV from the conduction-band bottom by a hydrogen-like model.", "At a charge of +1, it has 4 In at 2.53 to 2.58 Å, where N had 4 In at 2.16 Å.", "In HSE06 some of the charge is in a band at a charge of 0, so that state is left out.", "The defect's own relaxation in HSE06 gained 0.00 eV at +1.", "These further numbers aren't settled. A state at a charge of 0 isn't counted, since some of the charge is in a band. If it is counted, then by HSE06's own states, at +1 and 0, (+1/0) lies 1.05 eV inside the conduction band. The energy of so spread an electron depends on the cell. At its one k-point, the perfect crystal's lowest empty level lies 1.30 eV above the conduction-band bottom, and the electron gains up to 0.12 eV by exchange with itself.", "A shallow level's depth isn't the hybrid's own, since the model takes the mass and permittivity that the study in r²SCAN used."], "on DD-RSH-CAM": ["Our DFT code then relaxed the perfect cell and two of the defect's structures in DD-RSH-CAM, on the same lattice. The perfect cell's atoms hardly moved. The valence-band top and the gap of 0.68 eV are DD-RSH-CAM's by our DFT code for the crystal's own cell, whose atoms were relaxed likewise, but on a k-mesh and with its symmetry kept. That hardly changed the gap. DD-RSH-CAM's share of exact exchange falls from 100% at short range to 14% at long range, which is the inverse of the crystal's electronic permittivity, and is half way between at 0.4 Å.", "At each structure's end our DFT code searched for a lower electronic state, with the net spin free. The atoms were held in that search, so it can miss a state that is lower only once they have moved. For the states that count it found none more than 0.03 eV lower.", "With r²SCAN, VASP also relaxed the states that are stable or nearly so in a larger supercell, of 140 atoms whose images lie 13.6 Å apart, and corrected them likewise. That changed their energies by −0.20 eV at +1. In that cell they and the perfect crystal were last relaxed with four k-points in place of one, which by itself changed their energies by up to 0.01 eV. DD-RSH-CAM wasn't run in that cell, and its energies at those charges are given the same changes. Any other charge takes the change of the nearest one that was repeated.", "As the Fermi level rises through the gap, the defect's charge goes from +1 to 0. (+1/0) is shallow: no deeper state of its electron was found, and a hydrogen-like model with a calculated band mass of 0.062 free-electron masses binds it by under 0.01 eV. No negative state was found to be stable in the gap.", "Counting from the valence-band top, the study from r²SCAN's energies, in HSE06's gap of 0.7 eV, has (+1/0) shallow, under 0.01 eV from the conduction-band bottom by a hydrogen-like model.", "At a charge of +1, it has 4 In at 2.55 to 2.58 Å, where N had 4 In at 2.16 Å.", "In DD-RSH-CAM some of the charge is in a band at a charge of 0, so that state is left out.", "The defect's own relaxation in DD-RSH-CAM gained 0.00 eV at +1.", "These further numbers aren't settled. A state at a charge of 0 isn't counted, since some of the charge is in a band. If it is counted, then by DD-RSH-CAM's own states, at +1 and 0, (+1/0) lies 1.08 eV inside the conduction band. The energy of so spread an electron depends on the cell. At its one k-point, the perfect crystal's lowest empty level lies 1.47 eV above the conduction-band bottom, and the electron gains up to 0.24 eV by exchange with itself.", "A shallow level's depth isn't the hybrid's own, since the model takes the mass and permittivity that the study in r²SCAN used."]}, "run_times": ["HSE06 single point, with a search for lower states, in our DFT code (72 atoms): 283 s on 8 vCPUs (AMD EPYC).", "HSE06 relaxation, with a search for lower states, in our DFT code, 3 runs (72 atoms): 118 to 1,896 s each on 8 vCPUs (AMD EPYC, Intel Xeon).", "HSE06 band edges of the host in our DFT code (4 atoms): 7 s on 16 vCPUs (AMD EPYC).", "HSE06 relaxation of the host's own cell in our DFT code (4 atoms): 11 s on 8 vCPUs (AMD EPYC).", "DD-RSH-CAM single point, with a search for lower states, in our DFT code (72 atoms): 389 s on 8 vCPUs (AMD EPYC).", "DD-RSH-CAM relaxation, with a search for lower states, in our DFT code, 3 runs (72 atoms): 257 to 1,446 s each on 8 vCPUs (AMD EPYC, Intel Xeon).", "DD-RSH-CAM band edges of the host in our DFT code, 2 runs (4 atoms): 10 to 19 s each on 16 vCPUs (AMD EPYC, Intel Xeon).", "DD-RSH-CAM relaxation of the host's own cell in our DFT code (4 atoms): 12 s on 8 vCPUs (AMD EPYC).", "HSE06 single point of a reference in our DFT code, 2 runs (2 to 3 atoms): 8 to 26 s each on 8 vCPUs (AMD EPYC).", "r²SCAN single point, with a search for lower states, in our DFT code, 2 runs (72 atoms): 39 to 49 s each on 8 vCPUs (AMD EPYC).", "r²SCAN single point of a reference in our DFT code, 2 runs (2 to 3 atoms): 3 to 4 s each on 8 vCPUs (AMD EPYC)."]}